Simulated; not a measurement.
{"formula": "Cs2CaMnI6", "space_group": "P-3m1", "property": "magnetocrystalline anisotropy and orbital moments", "method": {"name": "r²SCAN with spin–orbit coupling, in the projected form, by second variation", "program": "dft", "known_error": "On insulators with first-row d³ or high-spin d⁵ ions in our tests, it missed the measured anisotropy by up to 0.35 meV per magnetic atom. On eight of those in the DFT code, second variation missed by up to 0.13 meV, which was half of that crystal's measured value, and gave the wrong sign for one with a tiny anisotropy. r²SCAN has no unique form for spins that can tilt. On 60 random magnets with small cells, in the DFT code but with older PAW data and coarser k-meshes, the spin–orbit part in its multicollinear form, which we trust less, differed from the projected form's by a median of 21%, and had the other sign for 6. In the projected form, second variation came within 10% of self-consistent runs for 56 of the 58 of those that had both."}, "notes": ["These values belong to the calculated collinear order, which may well not be the real one, and another order would have others.", "Spin–orbit coupling is added to the collinear state by second variation. In r²SCAN the spin moments within atomic spheres are Mn ±4.56 μB. This calculation leaves out the U, so its moments and gap differ from the ground state's. Without spin–orbit coupling, and on a rough k-mesh, the gap is about 2.7 eV.", "The anisotropy is for 0 K, and includes the dipolar energy. We haven't tested the orbital moments against measurements.", "The remaining notes are on the crystal's structure and ground state.", "In our tests on five chlorides and bromides, the gap in r²SCAN with a U was up to 1.5 eV too narrow.", "With spin–orbit coupling a gap in r²SCAN+U+rVV10 is usually too narrow, so it needn't be nearer the real one than the gap without.", "r²SCAN+U+rVV10 can choose the wrong magnetic order, or give one to a crystal that really has none."], "caution": "The crystal's structure or ground state is in some doubt; see the notes after the results.", "values": {"anisotropy_constant_MJ_per_m3": 0.0044, "anisotropy_energy_meV_per_magnetic_atom": 0.011, "easy_axis": "[0.16 0.33 1]", "hard_axis": "[0.50 1 −0.33]", "direction_is_clear_of_the_known_error": false, "orbital_moments_μB": {"spins along [0.16 0.33 1]": {"Mn": 0.028, "I": 0.002}, "spins along a": {"Mn": 0.027, "I": 0.002}}}, "structure": {"cell": {"a": 8.252, "c": 7.152}, "sites": [["Cs", "2d", "1/3", "2/3", 0.255], ["Ca", "1a", 0, 0, 0], ["Mn", "1b", 0, 0, 0.5], ["I", "6i", 0.1686, 0.8314, 0.7343]], "relaxed_in": "r²SCAN+U+rVV10 (U = 1.7 eV on Mn)", "starting_structure": "a calculated one from the Alexandria database"}, "ground_state": {"method": "r²SCAN+U+rVV10", "program": "dft", "energy_above_hull_meV_per_atom": 13, "magnetic_order": "antiferromagnetic"}, "notes_on_the_results": {"notes": ["In the calculated order, spins are opposed in all of the Mn–Mn pairs at 7.15 Å and in 2/3 at 8.25 Å. The real crystal's pattern can be another.", "The easiest direction comes out as [0.16 0.33 1]. Spins along a cost 0.0115 meV per magnetic atom more, and along [0.50 1 −0.33], the hardest, 0.0170. The barrier between the first two is K = 0.0044 MJ/m³. K is less than semilocal functionals usually miss by in an insulator, so which direction is easier isn't settled. The order has less symmetry than the crystal, and this is for the domain whose spins are reversed by the shortest step along [110] and kept by that along a.", "In meV per magnetic atom, the energy along a less that along [0.16 0.33 1] is made of +0.0210 from spin–orbit coupling in second variation and −0.0096 from the dipolar fields between the atoms (without a sample's shape). Half the change in each element's spin–orbit energy is Cs +0.0007, Ca +0.0002, Mn −0.0006, I +0.0201. That splits what two elements cause together equally between them, and would add up to the first part if second order were exact.", "Orbital moments are means over a site's atoms, projected on orthogonalised (Löwdin) atomic orbitals, in second variation, and positive where parallel to the atom's spin.", "The dipolar part is summed over the spin density of the run without spin–orbit coupling. It leaves out each atom's field on itself, taking an atom to be all the points that lie nearest to it.", "In its projected form, r²SCAN sees the spin density only along the direction that is being tested, so a tilt of the spins away from that direction has no exchange field.", "The finest k-mesh has 144 points, with a smearing of 0.05 eV. The directions are compared by their free energies at that smearing. The PAW data and the cutoff, of 528 eV, are the defaults of the DFT code.", "The remaining notes are on the crystal's structure and ground state.", "The spins lie 7.2 Å or more apart and hardly couple, so they would be paramagnetic at all but the lowest temperatures.", "The ground state's band edges weren't searched for again with spin–orbit coupling, so its gap with that may be too wide."]}, "run_times": {"this_property": ["r²SCAN single point (20 atoms, 18 k-points, spin-polarised): 15 s on 8 vCPUs (Intel Xeon).", "NumPy and SciPy, dipolar sum over the spin density: 12 s on 8 vCPUs (Intel Xeon).", "r²SCAN single point with force-theorem magnetic anisotropy, continued from the converged state, 2 runs (20 atoms, 18 k-points, spin-polarised): 82 s and 3.7 min (144-point k-mesh for the non-self-consistent bands) on 8 vCPUs (Intel Xeon).", "Together these used 44 vCPU-minutes."]}}